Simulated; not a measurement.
{"formula": "ScNiGa3", "space_group": "Pnma", "property": "plasma frequency and Fermi velocity", "method": {"name": "r²SCAN", "program": "The DFT code and BoltzTraP2 26.3.1", "known_error": "In our tests on 28 metals, its plasma frequencies missed the measured ones by 13% in the median and were mostly too high, most of all in the magnets Fe and FeSn, at 1.7 and 2.6 times the measured."}, "notes": ["BoltzTraP2 interpolated the bands from 780 irreducible k-points. The sums over the Fermi surface are at 300 K, without spin–orbit coupling. The plasma frequency is Drude's, unscreened. All electrons are taken to have one mean free path λ, which isn't calculated. Correlations that make electrons heavier are left out."], "structure": {"cell": {"a": 7.901, "b": 3.937, "c": 10.191}, "sites": [["Sc", "4c", 0.1973, 0.25, 0.016], ["Ni", "4c", 0.1057, 0.25, 0.3538], ["Ga", "4c", 0.0597, 0.25, 0.5862], ["Ga", "4c", 0.3546, 0.25, 0.715], ["Ga", "4c", 0.3963, 0.25, 0.311]], "relaxed_in": "r²SCAN", "starting_structure": "a calculated one from the Alexandria database"}, "values": {"plasma_frequency_eV": 3.58, "rms_fermi_velocity_1e5_m_per_s": 4.46, "resistivity_times_mean_free_path_1e-16_ohm_m2": 17.9, "lowest_plasma_frequency_eV": 2.33, "highest_plasma_frequency_eV": 4.94, "resistivity_times_mean_free_path_along_best_axis_1e-16_ohm_m2": 9.79, "resistivity_times_mean_free_path_along_worst_axis_1e-16_ohm_m2": 39.7}, "ground_state": {"method": "r²SCAN", "program": "dft", "energy_above_hull_meV_per_atom": 33, "magnetic_order": "none"}, "notes_on_the_results": {"notes": ["The plasma frequency is 4.94 eV along b, 2.92 along a and 2.33 along c, with a root mean square of 3.58. On their own k-mesh, these sums have 0.39 states per eV and atom at the Fermi level.", "The resistivity times λ is 9.79 × 10⁻¹⁶ Ω m² along b, 24.9 along a and 39.7 along c, with a harmonic mean of 17.9."]}, "run_times": {"this_property": ["r²SCAN single point with band energies, 7 runs (20 atoms, 144 k-points): from 14 s (bands at 54 k-points) to 1.9 min (bands at 320 k-points) on 16 vCPUs, summing to 6.0 min.", "BoltzTraP2, band interpolation and Boltzmann transport, 4 runs (20 atoms, 12 bands): from 5 s (54 irreducible k-points) to 8 s (780 irreducible k-points) on 4 vCPUs (AMD EPYC), summing to 23 s.", "Together these used 98 vCPU-minutes."]}}